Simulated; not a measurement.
{"formula": "FeO3", "space_group": "C2/m", "property": "surface energy and band edges", "of": {"face": "(2 0 -1)", "termination": "Fe, with O at 0.39 Å beneath it as cut"}, "method": {"name": "r²SCAN+U+rVV10 (U = 2.5 eV on Fe) on a slab", "program": "dft"}, "notes": ["The cut breaks 15.4 Fe–O (1.86 to 1.89 Å) and 3.8 O–O (1.20 Å) bonds per nm², for the two new faces together.", "In the slab, the orbitals that have a U started from the crystal's own filling. The free atoms were slightly shaken. The outer ions' other fillings weren't searched, and one may lie lower.", "The slab is bare and stoichiometric. A learned potential (PET-OMat) chose its cut and starting positions, from which r²SCAN+U+rVV10 relaxed it, with its middle held.", "The remaining notes are on the crystal's structure and ground state.", "A non-collinear magnetic order, of which none was calculated, may be lower.", "In our tests on oxides, the gap in r²SCAN with a U missed measured ones by 0.5 eV on average, and was about as often too wide as too narrow.", "r²SCAN+U+rVV10 can choose the wrong magnetic order, or give one to a crystal that really has none."], "caution": "Some of these results are doubtful; see the notes after them.", "values": {"surface_energy_J_per_m2": null, "ionisation_energy_eV": null, "electron_affinity_eV": null}, "structure": {"cell": {"a": 14.642, "b": 2.746, "c": 5.381, "beta": 84.79}, "sites": [["Fe", "4i", 0.1879, 0, 0.3425], ["O", "4i", -0.0085, 0, 0.1115], ["O", "4i", 0.3232, 0, 0.4191], ["O", "4i", 0.3259, 0, 0.8651]], "relaxed_in": "r²SCAN+U+rVV10 (U = 2.5 eV on Fe)", "starting_structure": "a calculated one from the Alexandria database", "slab": {"atoms": 48, "thickness_A": 12.4, "surface_cell": {"a": 5.49, "b": 9.58, "gamma": 81.5}}}, "ground_state": {"method": "r²SCAN+U+rVV10", "program": "dft", "energy_above_hull_meV_per_atom": 288, "magnetic_order": "antiferromagnetic"}, "notes_on_the_results": {"notes": ["Those differ slightly, which adds to the error of any difference between the runs, and can by itself fail a check.", "The slab, or the cell that it's set against, may not have kept the crystal's state of spins and orbitals, since the slab has under a quarter of that cell's gap. So its figures are unreliable, and none is given as a value.", "The remaining notes are on the crystal's structure and ground state.", "The crystal's relaxation moved far from the starting structure.", "The crystal holds O₂ or O₃ units that are hardly reduced. They gain from oxygen's fitted energy without having reacted, so it looks more stable than it is.", "In its magnetic order, a distortion strains the crystal by up to 0.3%, which is averaged out in the structure that is given."], "on_the_method": {"known_error": "None applies, since it gives no value."}}, "run_times": {"this_property": ["The learned potential PET-OMat, first guess at the structure, which DFT may not use (16 atoms): 11 s on 4 vCPUs (Intel Xeon).", "The learned potential PET-OMat, screening and relaxations of candidate slabs, 4 runs: from 2.8 min (at most 96 atoms, 1 face) to 10 min (at most 96 atoms, 13 faces) on 16 vCPUs, summing to 23 min.", "r²SCAN+U+rVV10 relaxation in a fixed cell, with its SCF unconverged (80 atoms, 3 k-points, spin-polarised, cell with vacuum, 3 steps): 57 min on 16 vCPUs (Intel Xeon).", "r²SCAN+U+rVV10 relaxation in a fixed cell (80 atoms, 3 k-points, spin-polarised, cell with vacuum, 23 steps): 3.2 h on 32 vCPUs (Intel Xeon).", "r²SCAN+U+rVV10 relaxation in a fixed cell (48 atoms, 6 k-points, spin-polarised, cell with vacuum, 19 steps): 19 min on 16 vCPUs (AMD EPYC).", "r²SCAN+U+rVV10 single point, 11 runs (spin-polarised): from 4 s (16 atoms, 72 k-points) to 3.6 min (80 atoms, 12 k-points, cell with vacuum) on 16 vCPUs, summing to 9.4 min.", "r²SCAN+U+rVV10 relaxation in a fixed cell, 6 runs (spin-polarised): from 33 s (16 atoms, 72 k-points, 6 steps) to 3.1 min (48 atoms, 6 k-points, cell with vacuum, 15 steps) on 16 vCPUs, summing to 9.1 min.", "r²SCAN+U+rVV10 single point with band energies, 2 runs (spin-polarised): 4 s (16 atoms, 48 k-points, bands at 1 k-point) and 4.4 min (80 atoms, 12 k-points, bands at 22 k-points, cell with vacuum) on 16 vCPUs.", "HSE06 single point with band energies (16 atoms, 48 k-points, bands at 3 k-points, spin-polarised): 20 s on 16 vCPUs (AMD EPYC).", "HSE06 single point (48 atoms, 6 k-points, spin-polarised, cell with vacuum): 46 min on 16 vCPUs (Intel Xeon).", "Together these used 147 vCPU-hours.", "These runs were for 4 cuts of its faces together."]}}